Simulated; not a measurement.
{"material": "amorphous SiO₂/largely crystalline HfO₂ with an oxide layer of 75% Pr and 25% P", "family": "dipole layers between amorphous silica and largely crystalline hafnia", "design": {"dopant": "Pr", "codopant": "P", "share": 25}, "added_cations_1e14_per_cm2": {"P": 1.81, "Pr": 5.44}, "method": "Learned potentials made this structure. NEP89 quenched the two films, and PET-MAD relaxed them, and then, with every mass set to 25 u, melted the middle of the stack at 5000 K, held it at 3200 K for 4.5 ps, cooled it to 1400 K in 9 ps and then to 100 K, and relaxed it. r²SCAN in our DFT code at 500 eV (PAW, Γ point, dipole correction) then relaxed it for up to 12 steps, towards 0.12 eV/Å. Atoms tagged 0 stayed where the potentials put them, and those tagged 2 moved as one body. The undoped stacks' and crystalline oxides' values were calculated beforehand in our DFT code, with the same PAW files. A threshold shift is the vacuum step of a blank, which is the same stack with a layer of HfO₂, less this stack's. The learned potential is poor for open 4f shells, so it melted La in place of Pr, and only the DFT relaxation tells the two apart. There Pr is trivalent, with its 4f electrons held in the core, so their levels are left out of the gap. In trials with P alone, no chain of bonds joined the silica to the hafnia in 3 of 16 cells. The shift of such a cell is that of two separate faces with the oxide between them, and not of a bonded gate stack.", "check_against_measurements": "This method missed its check: for six elements, differences between mean shifts were 0.32 V off, where 0.25 was allowed and predicting no change gives 0.44. That supports a large change's direction, and not its size. The other quantities are unchecked. No measured shift was compared for P. No measured shift was compared for Pr.", "limits": "There is no silicon channel, gate metal or fixed charge, and the layer was put at the interface by hand. The potentials have no explicit long-range electrostatics. PET-MAD's energies favour large dipoles more than r²SCAN's do, so it probably exaggerates differences between layers. The slab's free faces can set its gap. The melt's height is fixed by an assumed volume for each oxide, which the added thickness mostly repeats.", "note": "This is one small glass. Its step scatters from glass to glass by 0.6 to 1.2 V, depending on the layer, so only the mean of many is a prediction. A state's shares are as our DFT code divides it among the atoms, and another division would give other shares.", "caution": "Some of these results are doubtful; see the notes after them.", "zero_of_the_shifts": "The blank only adds HfO₂ to HfO₂, which should shift nothing, yet its vacuum step lies 0.26 ± 0.05 V from that of the stack with no layer, for an unknown cause. So the zero of these shifts is unsure by about that much, and those from the blank were mostly more negative than the measured ones.", "threshold_shift_of_all_cells_V": {"mean": -0.484, "standard_error": 0.085, "cells": 127, "mean_from_the_stack_with_no_layer": -0.223}, "r2SCAN": {"vacuum_step_hafnia_less_silica_eV": -0.716, "slab_gap_eV": 4.1, "highest_filled_state_shares": {"O": 0.96, "Si": 0.0, "Hf": 0.01, "P": 0.02, "Pr": 0.01}, "lowest_empty_state_shares": {"O": 0.48, "Si": 0.1, "Hf": 0.01, "P": 0.0, "Pr": 0.41}, "threshold_shift_V": -1.67, "largest_force_left_eV_per_angstrom": 0.102, "dopants": {"P": {"effective_coordination_number": 3.93, "oxygen_bond_angstrom": 1.543, "share_of_its_oxygens_on_Si": 0.12, "share_of_its_oxygens_on_Hf": 0.25}, "Pr": {"effective_coordination_number": 5.19, "oxygen_bond_angstrom": 2.421, "share_of_its_oxygens_on_Si": 0.5, "share_of_its_oxygens_on_Hf": 0.47}}, "Si_O_Si_bridges": 42, "oxygens_on_one_Si": 12, "O_O_bonds": 0}, "structure_from_the_learned_potentials": {"cell_angstrom": [10.5, 10.5, 30.0], "elements": "O Si Si Si O O O Si O O O Si Si O Si O Si Si Si O Si O O Si O O O Si Si O O O O O Si O O Si O O Si O O O O Si O O Si O O O O Si O Si O O O Si Si O O Si O O O O O O O O Hf O O Hf O O O O Hf O O Hf Hf O Hf O O O Hf O Hf O O O O O Hf O Hf O O O Hf O O Hf O O Hf Hf O O Hf O O O O Hf Hf O O O O Hf O Hf O O Hf O O O Hf O O O Hf O Hf O O Hf O O P O Pr O O Pr O O Pr O Pr Pr Pr O O O O O P O", "tags": "1110001111100100011011100101100111000101100000110010101100000111001000012121221112122112221111122121211122121111212222112211112222121122222211211111111111111111111111", "positions_angstrom": [[4.455, 3.189, 12.297], [7.988, 2.765, 12.357], [7.736, 8.21, 10.257], [1.159, 3.825, 6.143], [6.919, 7.622, 6.159], [6.469, 1.469, 6.38], [8.953, 7.499, 11.159], [9.438, 6.914, 12.633], [2.565, 7.338, 10.892], [10.186, 0.843, 10.618], [4.073, 9.496, 11.308], [8.874, 3.632, 6.469], [10.361, 4.846, 8.644], [1.698, 3.505, 11.71], [3.841, 4.795, 5.947], [1.033, 4.197, 7.73], [7.846, 0.888, 7.058], [7.228, 0.633, 10.148], [4.107, 0.199, 10.158], [4.77, 3.497, 5.548], [7.249, 6.931, 15.08], [0.104, 7.706, 13.442], [5.002, 5.751, 12.255], [8.081, 8.376, 7.043], [1.217, 0.791, 8.38], [7.852, 5.821, 16.059], [1.856, 8.238, 7.561], [1.608, 7.977, 14.105], [0.521, 10.468, 9.61], [8.982, 2.022, 6.762], [10.392, 9.069, 9.013], [8.056, 6.906, 13.573], [2.163, 9.098, 12.985], [5.652, 6.751, 14.726], [2.26, 1.358, 7.277], [3.602, 4.779, 7.546], [3.718, 9.927, 8.77], [0.139, 4.105, 11.64], [2.317, 4.683, 5.355], [7.614, 1.833, 11.126], [3.23, 2.989, 11.305], [7.567, 8.204, 8.602], [1.594, 2.268, 6.128], [10.159, 4.002, 5.517], [4.715, 6.122, 5.625], [6.066, 3.047, 6.431], [7.053, 4.065, 12.287], [5.61, 0.705, 10.049], [0.318, 7.854, 8.036], [0.245, 6.421, 8.81], [1.681, 9.878, 10.618], [8.157, 9.908, 6.502], [10.282, 4.174, 10.078], [4.162, 3.597, 8.489], [9.612, 3.01, 12.304], [5.509, 4.342, 12.836], [7.372, 3.883, 5.907], [3.384, 2.216, 8.09], [7.768, 0.681, 8.643], [3.17, 9.232, 7.394], [5.41, 7.195, 6.635], [3.775, 3.96, 10.013], [6.365, 7.619, 10.875], [2.54, 8.805, 11.432], [5.585, 6.609, 8.15], [2.811, 0.039, 6.501], [3.208, 1.468, 10.723], [9.612, 7.793, 6.916], [8.996, 4.578, 7.791], [4.389, 8.449, 6.703], [5.712, 3.369, 8.003], [1.493, 8.878, 15.436], [4.231, 10.471, 24.217], [1.546, 8.766, 21.047], [5.703, 10.472, 22.832], [4.309, 7.112, 20.775], [2.938, 8.729, 24.589], [8.223, 6.97, 22.637], [5.028, 4.577, 16.9], [6.877, 8.749, 21.031], [0.795, 8.959, 17.282], [8.226, 3.471, 22.638], [2.783, 6.898, 19.612], [4.231, 3.472, 24.219], [6.815, 5.224, 23.123], [4.164, 4.856, 20.523], [2.637, 3.639, 20.534], [5.698, 6.973, 22.829], [0.132, 1.721, 24.64], [0.131, 8.723, 24.642], [3.937, 5.499, 15.256], [7.148, 5.227, 21.035], [7.979, 3.42, 20.286], [4.298, 1.129, 19.926], [7.134, 10.277, 18.739], [2.977, 10.472, 22.631], [5.379, 8.72, 24.645], [9.599, 8.028, 16.494], [9.483, 3.471, 24.22], [2.455, 3.956, 18.595], [1.564, 5.226, 23.118], [4.335, 9.131, 20.565], [9.592, 2.343, 19.77], [7.126, 3.496, 18.587], [1.568, 1.724, 23.116], [0.447, 6.975, 22.827], [9.729, 4.328, 17.114], [6.818, 1.722, 23.125], [3.234, 6.394, 16.856], [7.885, 7.571, 18.317], [9.36, 6.242, 17.579], [7.815, 7.03, 20.285], [5.703, 3.473, 22.832], [0.626, 7.18, 18.253], [1.567, 8.724, 23.115], [0.452, 10.473, 22.826], [0.129, 5.223, 24.642], [5.376, 5.223, 24.645], [7.053, 1.633, 20.961], [8.07, 9.309, 17.163], [9.481, 6.972, 24.219], [8.229, 10.466, 22.639], [2.616, 1.636, 13.77], [1.374, 5.134, 21.029], [9.368, 5.736, 19.606], [4.026, 5.435, 18.377], [2.975, 3.474, 22.635], [9.486, 10.47, 24.218], [8.189, 5.224, 24.593], [8.192, 1.724, 24.594], [0.749, 6.988, 20.256], [2.935, 5.228, 24.588], [9.549, 8.191, 20.474], [1.772, 1.705, 20.934], [6.816, 8.722, 23.122], [2.971, 6.981, 22.633], [0.45, 3.474, 22.827], [2.939, 1.725, 24.588], [4.228, 6.974, 24.218], [5.379, 1.722, 24.645], [5.899, 0.025, 20.262], [0.519, 2.502, 14.679], [8.189, 8.721, 24.595], [2.72, 10.431, 20.341], [9.101, 0.011, 13.874], [7.713, 2.105, 13.848], [2.06, 2.507, 14.921], [9.784, 10.258, 17.806], [4.499, 6.435, 10.05], [5.513, 4.186, 14.428], [7.737, 9.751, 10.792], [0.537, 2.67, 17.736], [2.273, 1.925, 16.322], [2.641, 3.953, 14.883], [9.337, 0.032, 20.357], [6.581, 10.393, 13.605], [0.567, 0.818, 12.869], [5.678, 8.346, 13.006], [7.032, 3.556, 16.389], [10.198, 5.482, 12.349], [7.622, 0.648, 15.85], [1.823, 10.094, 18.616], [7.192, 8.478, 15.528], [2.697, 6.81, 14.152], [7.754, 0.552, 14.32], [5.505, 6.687, 19.304]]}, "structure_after_r2SCAN": {"cell_angstrom": [10.5, 10.5, 30.0], "elements": "O Si Si Si O O O Si O O O Si Si O Si O Si Si Si O Si O O Si O O O Si Si O O O O O Si O O Si O O Si O O O O Si O O Si O O O O Si O Si O O O Si Si O O Si O O O O O O O O Hf O O Hf O O O O Hf O O Hf Hf O Hf O O O Hf O Hf O O O O O Hf O Hf O O O Hf O O Hf O O Hf Hf O O Hf O O O O Hf Hf O O O O Hf O Hf O O Hf O O O Hf O O O Hf O Hf O O Hf O O P O Pr O O Pr O O Pr O Pr Pr Pr O O O O O P O", "tags": "1110001111100100011011100101100111000101100000110010101100000111001000012121221112122112221111122121211122121111212222112211112222121122222211211111111111111111111111", "positions_angstrom": [[4.574, 3.063, 12.193], [8.072, 2.734, 12.338], [7.702, 8.179, 10.247], [1.159, 3.825, 6.143], [6.919, 7.622, 6.159], [6.469, 1.469, 6.38], [8.924, 7.408, 11.067], [9.418, 6.837, 12.537], [2.579, 7.36, 10.74], [10.171, 0.836, 10.596], [4.085, 9.492, 11.296], [8.874, 3.632, 6.469], [10.361, 4.846, 8.644], [1.752, 3.506, 11.674], [3.841, 4.795, 5.947], [1.033, 4.197, 7.73], [7.846, 0.888, 7.058], [7.259, 0.602, 10.154], [4.141, 0.193, 10.145], [4.77, 3.497, 5.548], [7.204, 6.809, 14.936], [0.071, 7.697, 13.294], [5.012, 5.636, 12.181], [8.081, 8.376, 7.043], [1.217, 0.791, 8.38], [7.767, 5.682, 15.907], [1.856, 8.238, 7.561], [1.587, 7.865, 13.964], [0.515, 10.469, 9.594], [8.982, 2.022, 6.762], [10.392, 9.069, 9.013], [8.036, 6.803, 13.453], [2.175, 9.025, 12.91], [5.599, 6.679, 14.597], [2.26, 1.358, 7.277], [3.602, 4.779, 7.546], [3.718, 9.927, 8.77], [0.188, 4.053, 11.613], [2.317, 4.683, 5.355], [7.665, 1.788, 11.134], [3.268, 2.941, 11.294], [7.567, 8.204, 8.602], [1.594, 2.268, 6.128], [10.159, 4.002, 5.517], [4.715, 6.122, 5.625], [6.066, 3.047, 6.431], [7.15, 4.04, 12.211], [5.643, 0.688, 10.049], [0.318, 7.854, 8.036], [0.245, 6.421, 8.81], [1.664, 9.894, 10.623], [8.157, 9.908, 6.502], [10.294, 4.132, 10.059], [4.162, 3.597, 8.489], [9.7, 2.939, 12.308], [5.587, 4.251, 12.732], [7.372, 3.883, 5.907], [3.384, 2.216, 8.09], [7.768, 0.681, 8.643], [3.17, 9.232, 7.394], [5.41, 7.195, 6.635], [3.78, 3.964, 10.007], [6.316, 7.643, 10.881], [2.558, 8.795, 11.355], [5.585, 6.609, 8.15], [2.811, 0.039, 6.501], [3.22, 1.448, 10.657], [9.612, 7.793, 6.916], [8.996, 4.578, 7.791], [4.389, 8.449, 6.703], [5.712, 3.369, 8.003], [1.506, 8.75, 15.302], [4.243, 10.2, 23.998], [1.552, 8.524, 20.83], [5.716, 10.201, 22.613], [4.354, 6.851, 20.563], [2.951, 8.458, 24.37], [8.236, 6.699, 22.419], [4.95, 4.402, 16.694], [6.842, 8.441, 20.821], [0.802, 8.701, 17.136], [8.239, 3.2, 22.42], [2.772, 6.659, 19.449], [4.244, 3.2, 24.001], [6.828, 4.953, 22.905], [4.109, 4.564, 20.263], [2.588, 3.356, 20.31], [5.711, 6.702, 22.611], [0.144, 1.45, 24.421], [0.144, 8.452, 24.424], [3.922, 5.371, 15.076], [7.141, 4.989, 20.82], [8.009, 3.202, 20.058], [4.323, 0.858, 19.72], [7.205, 10.025, 18.622], [2.99, 10.201, 22.412], [5.391, 8.449, 24.426], [9.592, 7.814, 16.292], [9.495, 3.2, 24.001], [2.321, 3.698, 18.383], [1.577, 4.955, 22.899], [4.342, 8.866, 20.369], [9.614, 2.127, 19.462], [7.061, 3.257, 18.433], [1.581, 1.452, 22.898], [0.46, 6.704, 22.608], [9.608, 4.087, 16.857], [6.831, 1.45, 22.906], [3.147, 6.216, 16.652], [7.897, 7.351, 18.133], [9.351, 6.004, 17.377], [7.879, 6.79, 20.105], [5.715, 3.202, 22.614], [0.615, 6.916, 18.062], [1.58, 8.453, 22.896], [0.464, 10.202, 22.607], [0.142, 4.952, 24.424], [5.389, 4.952, 24.427], [7.117, 1.367, 20.75], [8.098, 9.105, 17.02], [9.493, 6.701, 24.001], [8.242, 10.194, 22.42], [2.628, 1.546, 13.548], [1.355, 4.867, 20.823], [9.363, 5.459, 19.391], [3.924, 5.204, 18.17], [2.988, 3.203, 22.417], [9.498, 10.198, 24.0], [8.202, 4.953, 24.374], [8.204, 1.453, 24.376], [0.77, 6.732, 20.067], [2.948, 4.957, 24.37], [9.573, 7.95, 20.267], [1.761, 1.411, 20.726], [6.829, 8.451, 22.904], [2.984, 6.71, 22.415], [0.463, 3.203, 22.608], [2.952, 1.454, 24.369], [4.24, 6.703, 23.999], [5.392, 1.45, 24.427], [5.908, -0.234, 20.102], [0.604, 2.239, 14.744], [8.202, 8.45, 24.377], [2.736, 10.161, 20.131], [9.091, -0.051, 13.786], [7.773, 2.087, 13.835], [2.175, 2.342, 14.797], [9.811, 10.024, 17.656], [4.508, 6.378, 10.068], [5.574, 4.084, 14.312], [7.756, 9.713, 10.792], [0.518, 2.408, 17.418], [2.555, 1.79, 16.156], [2.646, 3.819, 14.659], [9.334, -0.144, 20.151], [6.571, 10.433, 13.548], [0.566, 0.666, 12.797], [5.676, 8.402, 13.021], [7.01, 3.411, 16.22], [10.216, 5.423, 12.309], [7.659, 0.581, 15.793], [1.86, 9.864, 18.392], [7.165, 8.381, 15.339], [2.64, 6.672, 13.962], [7.774, 0.52, 14.266], [5.419, 6.422, 19.019]]}, "notes_on_the_results": {"known_limit": "Where our DFT code holds a lanthanide's 4f shell in the core, it uses pslibrary's PAW files with an added f projector. That projector was set by agreement with VASP, so a repeat in VASP isn't wholly independent. "}, "run_times": ["melt and quench of 2 cells with the learned potential PET-MAD, 64 runs (166 atoms): 2,110 to 5,185 s each on 4 vCPUs (AMD EPYC, Intel Xeon).", "r²SCAN relaxation in our DFT code, 127 runs (166 atoms): 153 to 1,042 s each on 16 vCPUs (AMD EPYC, Intel Xeon).", "HSE06 single point in our DFT code, 4 runs (166 atoms): 473 to 722 s each on 16 vCPUs (AMD EPYC)."]}